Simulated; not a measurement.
{"formula": "NiRh5In6", "space_group": "P2/m", "property": "plasma frequency and Fermi velocity", "method": {"name": "r²SCAN", "program": "The DFT code and BoltzTraP2 26.3.1", "known_error": "In our tests on 28 metals, its plasma frequencies missed the measured ones by 13% in the median and were mostly too high, most of all in the magnets Fe and FeSn, at 1.7 and 2.6 times the measured."}, "notes": ["BoltzTraP2 interpolated the bands from 12870 irreducible k-points. The sums over the Fermi surface are at 300 K, without spin–orbit coupling. The plasma frequency is Drude's, unscreened. All electrons are taken to have one mean free path λ, which isn't calculated. Correlations that make electrons heavier are left out."], "values": {"plasma_frequency_eV": 5.0, "rms_fermi_velocity_1e5_m_per_s": 6.8, "resistivity_times_mean_free_path_1e-16_ohm_m2": 14.8, "lowest_plasma_frequency_eV": 4.26, "highest_plasma_frequency_eV": 6.08, "resistivity_times_mean_free_path_along_best_axis_1e-16_ohm_m2": 10.0, "resistivity_times_mean_free_path_along_worst_axis_1e-16_ohm_m2": 20.5}, "structure": {"cell": {"a": 4.592, "b": 6.2, "c": 7.067, "beta": 103.83}, "sites": [["Ni", "1a", 0, 0, 0], ["Rh", "1b", 0, 0.5, 0], ["Rh", "2m", 0.3233, 0, 0.668], ["Rh", "2n", 0.3282, 0.5, 0.6668], ["In", "2j", 0.5, 0.2473, 0], ["In", "4o", 0.1712, 0.249, 0.3312]], "relaxed_in": "r²SCAN", "starting_structure": "a calculated one from the Alexandria database"}, "ground_state": {"method": "r²SCAN", "program": "dft", "energy_above_hull_meV_per_atom": 30, "magnetic_order": "none"}, "notes_on_the_results": {"notes": ["The plasma frequency is 6.08 eV at 21° from the normal to the bc plane, 4.45 at 8° from [10−1] and 4.26 along b, with a root mean square of 5.00. On their own k-mesh, these sums have 0.34 states per eV and atom at the Fermi level.", "The resistivity times λ is 10.0 × 10⁻¹⁶ Ω m² at 21° from the normal to the bc plane, 18.4 at 8° from [10−1] and 20.5 along b, with a harmonic mean of 14.8."]}, "run_times": {"this_property": ["r²SCAN single point with band energies, 28 runs (12 atoms, 270 k-points): from 17 s (bands at 123 k-points) to 58 s (bands at 1,072 k-points) on 16 vCPUs (AMD EPYC), summing to 18 min.", "BoltzTraP2, band interpolation and Boltzmann transport, 4 runs (12 atoms): from 7 s (8 bands, 123 irreducible k-points) to 25 s (9 bands, 2,220 irreducible k-points) on 4 vCPUs (Intel Xeon), summing to 53 s.", "BoltzTraP2, band interpolation and Boltzmann transport, 2 runs (12 atoms, 9 bands): 1.8 min (6,182 irreducible k-points) and 15 min (12,870 irreducible k-points) on 32 vCPUs (AMD EPYC).", "Together these used 14 vCPU-hours."]}}